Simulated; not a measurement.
{"formula": "Ba3Fe2Ga2Al2O12", "space_group": "P2_1", "property": "effective masses", "method": {"name": "r²SCAN+U without spin–orbit coupling or phonons, as the bare bands' conductivity masses, averaged over each edge's carriers at 300 K", "program": "The DFT code and BoltzTraP2 26.3.1"}, "notes": ["A carrier's mass is the harmonic mean over directions.", "The distance to the next band is the least at one k-point, among the states within 0.1 eV of the edge.", "The moments are held in their order, which a real crystal may have lost at 300 K. Another order, even of nearly the same energy, can halve or double a heavy mass.", "Values are capped at 50 mₑ. A heavier mass is only rough, and the interpolation's noise can make it far too light.", "These masses can depend strongly on the U, and with the same U two codes differed by a quarter in one of our tests. Real carriers in such a crystal may hop as small polarons, which are left out.", "Coordinates of k are in the reciprocal axes of the conventional cell.", "The remaining notes are on the crystal's structure and ground state.", "In our tests on oxides, the gap in r²SCAN with a U missed measured ones by 0.5 eV on average, and was about as often too wide as too narrow.", "r²SCAN+U can choose the wrong magnetic order, or give one to a crystal that really has none."], "caution": "Some of these results are doubtful; see the notes after them.", "structure": {"cell": {"a": 9.274, "b": 8.824, "c": 9.251, "beta": 119.59}, "sites": [["Ba", "2a", 0.0004, 0.0139, 0.0009], ["Ba", "2a", 0.3315, 0.9879, 0.6595], ["Ba", "2a", 0.3364, 0.5, 0.672], ["Fe", "2a", 0.3403, 0.199, 0.0146], ["Fe", "2a", 0.3303, 0.6936, 0.3422], ["Ga", "2a", 0.0159, 0.304, 0.6768], ["Ga", "2a", 0.3261, 0.7979, 0.006], ["Al", "2a", 0.0106, 0.6948, 0.6728], ["Al", "2a", 0.3127, 0.301, 0.333], ["O", "2a", 0.0749, 0.5051, 0.7163], ["O", "2a", 0.0907, 0.763, 0.5471], ["O", "2a", 0.1018, 0.781, 0.87], ["O", "2a", 0.118, 0.7799, 0.2304], ["O", "2a", 0.2061, 0.2007, 0.4154], ["O", "2a", 0.218, 0.2077, 0.7821], ["O", "2a", 0.2282, 0.283, 0.1163], ["O", "2a", 0.3534, 0.9959, 0.0789], ["O", "2a", 0.2838, 0.4923, 0.3654], ["O", "2a", 0.422, 0.6903, 0.2015], ["O", "2a", 0.4366, 0.7604, 0.8904], ["O", "2a", 0.4729, 0.7591, 0.5611]], "relaxed_in": "r²SCAN+U (U = 2.5 eV on Fe)", "starting_structure": "a calculated one from the Materials Project"}, "values": {"electron_mass_mₑ": "over 50", "electron_masses_by_direction_mₑ": {"at 15° from c": "over 50", "at 15° from the normal to the bc plane": "over 50", "along b": "over 50"}, "electron_density_of_states_mass_mₑ": 27, "effective_density_of_conduction_states_at_300_K_per_cm3": 3.5e+21, "conduction_bottom_at": "zone-boundary point k = (0, 0.5, 0)", "distance_to_the_next_conduction_band_of_its_spin_eV": 0.0, "hole_mass_mₑ": 14, "hole_masses_by_direction_mₑ": {"along a": 8.3, "normal to the ab plane": 21, "along b": 24}, "hole_density_of_states_mass_mₑ": 11, "effective_density_of_valence_states_at_300_K_per_cm3": 9.1e+20, "valence_top_at": "Γ", "distance_to_the_next_valence_band_of_its_spin_eV": 0.01}, "ground_state": {"method": "r²SCAN+U", "program": "dft", "energy_above_hull_meV_per_atom": 32, "magnetic_order": "antiferromagnetic"}, "notes_on_the_results": {"notes": ["The conduction band comes within 0.02 eV of its bottom at Γ too.", "Electrons, whose edge lies at the zone-boundary point k = (0, 0.5, 0): 150 mₑ at 15° from c, 200 at 15° from the normal to the bc plane and 690 along b, with a harmonic mean of 230. Their band comes within 0.02 eV of that edge at Γ, where the gap counts as direct. Their density-of-states mass, with all bands and valleys, is 27.0 mₑ. At the edge's own wavevector, the next band of its spin lies 0.03 eV higher. Among the states within 0.1 eV of the edge, that vertical distance falls to zero.", "The remaining notes are on the crystal's structure and ground state.", "The crystal's relaxation moved far from the starting structure."], "on_the_method": {"known_error": "We have no test on magnets or on bands as narrow as its electrons' and holes', whose masses depend strongly on the functional and the U, and whose real carriers often hop as small polarons."}}, "run_times": {"this_property": ["r²SCAN+U single point with band energies, 8 runs (42 atoms, 64 k-points, spin-polarised): from 2.4 min (bands at 32 k-points) to 6.3 min (bands at 160 k-points) on 16 vCPUs (AMD EPYC), summing to 38 min.", "BoltzTraP2, band interpolation and Boltzmann transport (42 atoms, 34 bands, 336 irreducible k-points): 8 s on 4 vCPUs (AMD EPYC).", "Together these used 10 vCPU-hours."]}}